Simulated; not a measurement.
{"formula": "Ni3OF5", "space_group": "Pmn2_1", "property": "magnetic ordering temperature, exchange couplings and magnons", "method": {"name": "r²SCAN+U (U = 2.4 eV on Ni) fit to collinear orders' energies, with a classical Monte Carlo", "program": "The DFT code and UppASD 6.0.2", "known_error": "On oxides and fluorides with a U it was mostly too low, and came within a quarter of the measured ordering temperature for 7 of 9 in our first test but only 1 of 11 in a second, where it gave 0.1 to 2 times the measured one, and it was far too high for a ferromagnetic iodide."}, "notes": ["These values belong to the calculated collinear order, which may well not be the real one, and another order would have others.", "The couplings are from the energies of collinear orders, with the relaxed crystal held. 24 runs were made, in cells of up to 36 atoms. The k-meshes have 24 to 48 points.", "The model leaves out anisotropy, which can hold a collinear order against a small gain.", "The Curie–Weiss temperature is much rougher than an ordering temperature, and can have the wrong sign where couplings compete.", "A coupling's neighbours are the number of such pairs that an atom of its first site has, on average.", "With the same couplings, quantum spins S would have mean-field and Curie–Weiss temperatures (S + 1)/S times as large as these classical ones.", "With a U the couplings and magnons may still be too strong. Classical spins order too low, which can hide that in the temperature.", "An element's sites are numbered as they come in the structure.", "The remaining notes are on the crystal's structure and ground state.", "In our tests on five chlorides and bromides, the gap in r²SCAN with a U was up to 1.5 eV too narrow. We have tested no fluoride, whose gap may be several eV too narrow.", "r²SCAN+U can choose the wrong magnetic order, or give one to a crystal that really has none."], "caution": "Some of these results are doubtful; see the notes after them.", "values": {"neel_temperature_K": null, "mean_field_temperature_K": null, "curie_weiss_temperature_K": 107, "model_keeps_the_order": false, "magnon_bandwidth_meV": null, "mean_spins_with_what_they_induce_μB": {"Ni1": 2.4, "Ni2": 2.4}, "chief_couplings": [{"pair": "Ni2–Ni2", "distance_Å": 2.98, "neighbours": 1, "spins": "parallel", "J_meV": 28.4}, {"pair": "Ni2–Ni2", "distance_Å": 3.65, "neighbours": 2, "spins": "opposed", "J_meV": -4.0}, {"pair": "Ni2–Ni2", "distance_Å": 3.67, "neighbours": 2, "spins": "parallel", "J_meV": -3.8}, {"pair": "Ni1–Ni2", "distance_Å": 3.11, "neighbours": 2, "spins": "opposed", "J_meV": -1.0}, {"pair": "Ni1–Ni2", "distance_Å": 3.49, "neighbours": 2, "spins": "parallel", "J_meV": 24.5}, {"pair": "Ni1–Ni2", "distance_Å": 3.61, "neighbours": 2, "spins": "parallel", "J_meV": -3.0}, {"pair": "Ni1–Ni2", "distance_Å": 3.61, "neighbours": 2, "spins": "opposed", "J_meV": -2.6}, {"pair": "Ni1–Ni2", "distance_Å": 3.73, "neighbours": 2, "spins": "opposed", "J_meV": -3.6}]}, "structure": {"cell": {"a": 9.191, "b": 4.644, "c": 4.648}, "sites": [["Ni", "2a", 0, 0.2329, 0], ["Ni", "4b", 0.162, 0.7521, 0.4792], ["O", "2a", 0, 0.9396, 0.2923], ["F", "2a", 0, 0.5389, 0.6892], ["F", "4b", 0.1674, 0.0483, 0.7908], ["F", "4b", 0.1692, 0.4421, 0.1808]], "relaxed_in": "r²SCAN+U (U = 2.4 eV on Ni)", "starting_structure": "a calculated one from the Alexandria database"}, "ground_state": {"method": "r²SCAN+U", "program": "dft", "energy_above_hull_meV_per_atom": 67, "magnetic_order": "antiferromagnetic"}, "notes_on_the_results": {"notes": ["They are fitted to E = −Σ J e·e over pairs of unit vectors, so a positive J favours parallel spins. There are 16 couplings, out to 5.5 Å, which take in those of longer bonds. Of the couplings, 8 are too small to tell from none, and taken as none. The fit misses the energies by 0.41 meV per spin, where those energies span 43 meV per spin.", "All of one atom's couplings add up to: Ni1 +57.5, Ni2 +57.7 meV. In such a sum each counts as positive where it favours this order. In the model, parallel spins lie 15 meV per spin above this order, with the structure held.", "Cooled in UppASD, the model ends in a spiral or canted state, 1.0 meV per spin below this order. That gain is 3.5% of the cooled state's energy. In that state the Ni1–Ni2 pairs at 3.61 Å that are parallel in this order have a mean cosine of −0.30, and the Ni2–Ni2 pairs at 3.67 Å that are parallel in this order have a mean cosine of −0.24.", "In a classical Monte Carlo (UppASD) the cooled state orders at 35 K, against 232 K in mean field. Since that state isn't the collinear order that was calculated, neither of its temperatures is given as a value.", "The remaining notes are on the crystal's structure and ground state.", "A non-collinear magnetic order, of which none was calculated, is likely to be lower."]}, "run_times": {"this_property": ["r²SCAN+U single point, 12 runs (spin-polarised): from 22 s (18 atoms, 48 k-points) to 43 s (36 atoms, 24 k-points) on 4 vCPUs (AMD EPYC), summing to 6.6 min.", "r²SCAN+U single point, 12 runs (36 atoms, spin-polarised): from 18 s to 30 s (both of those: 32 k-points) on 16 vCPUs (AMD EPYC), summing to 4.6 min.", "UppASD, classical Heisenberg Monte Carlo temperature scan with the model's ground state (12 spins and 60 couplings per cell, supercells of some thousands of spins): 30 s on 16 vCPUs (AMD EPYC).", "Together these used 1.8 vCPU-hours."]}}